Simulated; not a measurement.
{"formula": "TiO2", "space_group": "P4_2/mnm", "property": "point defect", "of": {"defect": "Nb on Ti's site"}, "method": {"name": "r²SCAN supercell at one k-point, searched from several starting structures in PBEsol, relaxed in VASP, given its energies by single points in our DFT code, corrected for its size, and set against HSE06's band edges, with VASP's changes of energy in a larger supercell of 192 atoms", "program": "VASP 6.6.1 for the supercells' structures, with our DFT code for their energies, our DFT code for the band edges and the permittivity, and pydefect 0.10.1 for the correction", "known_error": "Twenty donors' levels were 0.15 eV from measured ones on average, but the seven deeper than 0.1 eV were 0.4 off and the worst 1.4; formation energies were 0.5 eV off for Schottky and Frenkel pairs, nearly all in halides, and a like calculation of neutral oxygen vacancies was 0.8 eV off; those tests had no larger supercell. All those tests but the oxygen vacancies' had VASP's energies for the supercells, and not our DFT code's. The cells weren't relaxed again in our DFT code, which would usually change the energies only slightly."}, "notes": ["Where Nb has a partly filled d or f shell, its levels are less sure, since r²SCAN misplaces such a shell.", "Only the nearest neighbours are listed, so longer bonds may be left out. In such a compound of Ti, HSE06's gap may be too wide as well as too narrow, and the levels' depths err with it. The edges' error also passes into the formation energies of charged states, and of those with a shallow or localised carrier.", "The remaining notes are on the crystal's structure and ground state.", "A real form can lie above another if it is made at high pressure or temperature. DFT can also misrank two forms, as r²SCAN puts rutile above anatase, and hcp Co above bcc.", "The gap in r²SCAN is typically 20 to 30% too narrow, by our tests."], "caution": "Some of these results are doubtful; see the notes after them.", "structure": {"cell": {"a": 4.597, "c": 2.954}, "sites": [["Ti", "2a", 0, 0, 0], ["O", "4f", 0.3046, 0.3046, 0]], "relaxed_in": "r²SCAN", "starting_structure": "a measured one from the Crystallography Open Database"}, "values": {"host_band_gap_eV": 3.38, "stable_charges": [1, 0], "further_charges_may_be_stable": true, "transition_levels": [{"charges": "+1/0", "above_valence_band_eV": 3.24, "below_conduction_band_eV": 0.14, "kind": "electron localised at the defect"}], "formation_energy_with_fermi_level_at_valence_band_top_eV": {"+1": -2.88, "0": 0.36}, "formation_energy_with_fermi_level_in_mid_gap_eV": -1.19, "growth_for_these_energies": {"favours_the_defect": "most", "chemical_potentials_from_elements_at_0_K_eV": {"Nb": -2.18, "Ti": -3.59}, "in_equilibrium_with": ["solid Ti₁₅NbO₃₂ from the Materials Project"]}, "unpaired_electrons": {"+1": 0, "0": 1}}, "measured": ["Measured on TiO2 (phase not stated): defect level below the conduction band 0.05 eV (for Nb, donor, approximate ionization energy)."], "ground_state": {"method": "r²SCAN", "program": "our DFT code", "energy_above_hull_meV_per_atom": 14, "magnetic_order": "none"}, "notes_on_the_results": {"notes": ["Charges from +1 to −1 were calculated, in a supercell of 78 atoms whose images lie 9.7 Å apart. There, at one mean-value k-point, away from Γ, VASP relaxed nine defect structures with PBEsol, and then, with r²SCAN, the best at each charge that the defect held. A relaxation stops, often at its first step in the second functional, once it is predicted to gain under 4 meV more in the first or 8 meV in the second, and that gain is counted. One that runs out of steps may have up to 50 meV left. The size correction (after Kumagai and Oba) uses a static permittivity of over 200.", "Aligned by the mean electrostatic potential, HSE06's valence-band top lies 0.62 eV below r²SCAN's, and its conduction-band bottom 0.57 eV above r²SCAN's, whose gap is 2.19 eV with the supercell's settings. Unless it is said below, a deep level stays put while those edges move, so its depth changes by that edge's shift.", "The formation energies and levels are from single points in our DFT code with r²SCAN, at the same k-point, on the structures that VASP relaxed: the perfect cell's and the defect's at a charge of +1, and also as the trapped electron distorts it. The elements' energies are our DFT code's too, as the chemical potentials are. The structures, the spins, the orbitals that decide which states count and the changes in the larger supercell are VASP's. So are r²SCAN's own gap and band edges above.", "With r²SCAN, VASP also relaxed the states that are stable or nearly so in a larger supercell, of 192 atoms whose images lie 13.0 Å apart, and corrected them likewise. That changed their energies by +0.03 eV at +1 and −0.04 eV at 0 with the electron trapped. The results include those changes, while the structures and any other state's energy are the first cell's. Counting from the valence-band top, the first cell alone gave (+1/0) at 3.31 eV.", "At the level (+1/0) the electron is localised on and around one Ti (one with 6 O neighbours). Its energy is taken from the orbital that it fills, in the distorted cell with that orbital empty, since r²SCAN would spread it out, and moves with the conduction-band bottom from r²SCAN to HSE06. It isn't known whether the defect can turn negative, since no starting structure put a second electron into the first one's distortion.", "At a charge of +1, it has 6 O at 1.98 to 2.01 Å, where Ti had 6 O at 1.95 to 1.98 Å. At a charge of 0 the defect has the localised electron. 50% of its orbital is on one Ti, with 22% on one Nb nearby. The Ti's 6 bonds to O, of 1.91 to 1.99 Å, lengthen by between 0.00 and 0.10 Å.", "Lower forms of this crystal don't count as competing phases. So where a listed phase is only such a form with defects in it, as judged by its atoms' distances to their neighbours, its energy is raised by this crystal's height above that form. That raises solid Ti₁₅NbO₃₂ by 14 meV per atom, and it then stands for this crystal with as many defects.", "These further numbers aren't settled. The distortion that traps the electron costs 0.72 eV, so that its light would peak at 2.52 eV.", "O₂ is taken as no richer than at 1000 K and 1 bar, and all else is at 0 K. With the Fermi level less than 2.88 eV above the valence-band top its energy is below zero, so it would form until it had pushed the Fermi level back.", "The remaining notes are on the crystal's structure and ground state.", "The crystal lies 14 meV per atom above another structure of this formula, a measured one (COD 7206075) in space group I4_1/amd."]}, "run_times": {"this_property": ["Our DFT code, r²SCAN single point, 4 runs: from 5 s (6 atoms, 144 k-points) to 62 s (78 atoms, 1 k-point, charged cell) on 4 vCPUs, summing to 1.9 min.", "Our DFT code, HSE06 single point with band energies (6 atoms, 200 k-points, bands at 3 k-points): 17 s on 16 vCPUs (AMD EPYC).", "Our DFT code, r²SCAN single point with band energies, 2 runs (6 atoms, 490 k-points): 5 s (bands at 23 k-points) and 9 s (bands at 4 k-points) on 4 vCPUs (Intel Xeon).", "Our DFT code, r²SCAN DFPT Γ-point phonons, permittivity and Born charges with their ground state (6 atoms, 216 k-points, 216-point k-mesh for the density and further k-points of its own for the field's response): 23 s on 4 vCPUs (AMD EPYC).", "Our DFT code, r²SCAN DFPT Γ-point phonons with their ground state (6 atoms, 882 k-points): 14 s on 16 vCPUs (AMD EPYC).", "pydefect, finite-size charge corrections, 18 runs: 2 to 7 s each on 4 vCPUs, summing to 48 s.", "Its runs, timed or not, include those on the perfect crystal, and any on an element, but not those behind its hull of competing phases."]}}